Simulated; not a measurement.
{"formula": "Nb2WFe", "space_group": "P4/mmm", "property": "orbital make-up of the electronic states", "method": {"name": "r²SCAN, with Löwdin's projections of the states", "program": "our DFT code", "known_error": "In our tests on 61 crystals, our DFT code and VASP agreed within 0.05 eV on a centre and 1 point on a share nine times in ten, but another choice of orbitals often changes a share by 10 to 60% of itself, and typically moves a centre by 0.1 eV, or by 0.3 for an early metal's d and 0.7 for a metal's p."}, "notes": ["Our DFT code projects the states on free atoms' orbitals, made orthogonal by Löwdin's method, and our own script averages over energy, so counts and shares are approximate.", "A shell's centre is the mean energy of the middle 80% of its filled states, over all its element's atoms, and its marks are the means around their 10% and 90% points. Its count includes its share of the bonds, so a formally empty shell has one too.", "Energies are from the Fermi level, and states are counted down to −12 eV, or −17 for Nb 4d and W 5d. A shell may have gaps between its marks, so its centre is a mean and needn't be a level. Weight in a distant band can pull a mark far out, and the centre too.", "Densities of states are of both spins, and are converged to about 5%, except beside narrow peaks and in dips. Those at the Fermi level are averaged over about 0.1 eV, so beside a steep edge they take in its tail.", "The rest of the states lies in shells that aren't named, such as most elements' outer s, or in no orbital, as between the atoms. Most metals' empty p shells aren't projected on, so their neighbours' counts and shares take in part of that weight.", "These states are calculated without spin–orbit coupling, which would split W 5d.", "The remaining notes are on the crystal's structure and ground state.", "r²SCAN puts the magnetic metals Cr, Fe and Co too low in energy beside many of their compounds, so one that has been made can seem unstable, most of all where that element is among its competing phases.", "r²SCAN can give a metal moments that are too large, or that the real one lacks, and can choose the wrong order."], "values": {"filled_shells": {"Nb 4d": {"electrons_per_atom": 4.3, "centre_eV": -2.38, "lower_mark_eV": -4.3, "upper_mark_eV": -0.6}, "W 5d": {"electrons_per_atom": 5.0, "centre_eV": -2.26, "lower_mark_eV": -4.2, "upper_mark_eV": -0.7}, "Fe 3d": {"electrons_per_atom": 6.7, "centre_eV": -2.26, "lower_mark_eV": -3.8, "upper_mark_eV": -0.7}}, "states_at_the_fermi_level_per_eV_per_atom": 0.71, "mean_states_per_eV_per_atom_in_ranges_from_the_fermi_level": {"−1.5 to 0 eV": 1.14, "−0.3 to 0 eV": 0.74, "0 to 0.3 eV": 0.73, "0 to 1.5 eV": 0.67}, "shares_at_the_fermi_level_percent": {"Nb 4d": 46, "Fe 3d": 22, "W 5d": 16, "the rest": 16}, "states_at_the_fermi_level_per_eV_per_atom_of_its_element": {"Nb 4d": 0.65, "W 5d": 0.47, "Fe 3d": 0.61}}, "structure": {"cell": {"a": 3.197, "c": 6.223}, "sites": [["Nb", "2g", 0, 0, 0.2558], ["W", "1c", 0.5, 0.5, 0], ["Fe", "1d", 0.5, 0.5, 0.5]], "relaxed_in": "r²SCAN", "starting_structure": "a calculated one from the Alexandria database"}, "ground_state": {"method": "r²SCAN", "program": "our DFT code", "energy_above_hull_meV_per_atom": 77, "magnetic_order": "ferromagnetic"}, "notes_on_the_results": {"notes": ["Within 1.5 eV of the Fermi level the density of states, per eV and atom and averaged over about 0.1 eV, is highest (1.52) at −1.20 eV. Within 1.5 eV of the Fermi level it is lowest (0.36) at +0.80 eV."]}, "run_times": {"this_property": ["Our DFT code, r²SCAN single point with density of states (4 atoms, 726 k-points, 4,851-point k-mesh for the density of states, spin-polarised): 56 s on 4 vCPUs (Intel Xeon)."]}}